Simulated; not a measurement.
{"formula": "FeNiPt", "space_group": "Amm2", "property": "magnetic ground state among collinear orders", "method": {"name": "r²SCAN", "program": "dft", "known_error": "On metals of V to Ni other than oxides and halides in our tests, it told rightly whether a magnet has a net moment or is an antiferromagnet in 82 of 96, made strong magnets' net moments 14% too large on average, and gave moments to 13 of 22 that have no magnetic order. Its competing phases and elements may have used any of our builds. Put on one zero, their energies agreed within 0.13 meV per atom in nine of ten, but about one magnetic run in fifty ended in another state."}, "notes": ["The moments are spins alone, and a site's is that within a sphere whose radius is about 0.4 of its atom's shortest bond.", "A label such as Fe1 counts that element's sites, in the structure's order.", "The values with spin–orbit coupling rest on a further run, with no atom moved and the spins started along c. All the others leave it out.", "Moments that are too large can reverse the polarisation's sign, as they do in iron.", "r²SCAN puts the magnetic metals Cr, Fe and Co too low in energy beside many of their compounds, so one that has been made can seem unstable, most of all where that element is among its competing phases.", "In our tests r²SCAN made most magnetic metals' net moments too large, a few by over half. A weak moment can be several times too large, and even a large one may not be real."], "caution": "Some of these results are doubtful; see the notes after them.", "values": {"magnetic_order": "ferromagnetic", "kind_of_order_is_decided_in_this_method": true, "net_moment_μB_per_formula_unit": 4.32, "magnetisation_T": 1.31, "site_moments_μB": {"Fe1": 3.25, "Fe2": 3.28, "Ni1": 0.82, "Ni2": 0.87, "Pt1": 0.41, "Pt2": 0.4}, "spin_polarisation_at_fermi_level_percent": -53, "with_spin_orbit": {"sizes_of_spin_moments_μB": {"Fe": 3.25, "Ni": 0.83, "Pt": 0.4}, "net_spin_moment_μB_per_formula_unit": 4.28}, "without_it_on_the_same_k_points": {"sizes_of_spin_moments_μB": {"Fe": 3.25, "Ni": 0.83, "Pt": 0.4}, "net_spin_moment_μB_per_formula_unit": 4.29}, "list_of_orders": [{"order": "parallel spins", "energy_meV_per_magnetic_atom": 0}, {"order": "spins opposed in 1/4 of the Fe1–Fe2 pairs at 2.73 Å, half of the Fe2–Fe2 pairs at 3.78 Å and 1/4 of the Fe1–Fe2 pairs at 4.49 Å", "energy_meV_per_magnetic_atom": 57}, {"order": "spins opposed in none of the Fe1–Fe2 pairs at 2.73 Å, none of the Fe2–Fe2 pairs at 3.78 Å and all of the Fe1–Fe2 pairs at 4.49 Å", "energy_meV_per_magnetic_atom": 74}, {"order": "spins opposed in all of the Fe1–Fe2 pairs at 2.73 Å, none of the Fe2–Fe2 pairs at 3.78 Å and none of the Fe1–Fe2 pairs at 4.49 Å", "energy_meV_per_magnetic_atom": 99}]}, "structure": {"cell": {"a": 3.783, "b": 3.625, "c": 11.228}, "sites": [["Fe", "2a", 0, 0, 0], ["Fe", "2b", 0.5, 0, 0.1752], ["Ni", "2a", 0, 0, 0.3458], ["Ni", "2b", 0.5, 0, 0.5087], ["Pt", "2a", 0, 0, 0.6663], ["Pt", "2b", 0.5, 0, 0.8443]], "relaxed_in": "r²SCAN", "starting_structure": "a calculated one from the Alexandria database"}, "ground_state": {"method": "r²SCAN", "program": "dft", "energy_above_hull_meV_per_atom": 36}, "notes_on_the_results": {"notes": ["By their coarse meshes of k-points, the list's energies can be several meV off.", "The polarisation is averaged over about 0.1 eV, and is negative since it favours the minority spin.", "This is the lowest state found from 13 collinear starts. The list's distances and energies, per Fe or Ni atom, are from rougher runs with fewer k-points, on the structure relaxed from parallel spins. With the two compared states relaxed and with the full k-points, the best other state of short period (spins opposed in none of the Fe1–Fe2 pairs at 2.73 Å, none of Fe2–Fe2 at 3.78 Å and all of Fe1–Fe2 at 4.49 Å) lies 72 meV per Fe or Ni atom higher. An order that turns over less often, as with two layers up and two down, or unevenly, as with one spin in four, lies closer to parallel spins, at +57 meV per Fe or Ni atom in the rougher runs, but isn't counted as the best other state. The list leaves out further states, from +90 up."]}}